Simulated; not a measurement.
{"formula": "Rb2HfSe3", "space_group": "Cmcm", "property": "Bader charges", "method": {"name": "r²SCAN+rVV10, with Bader's analysis of the density", "program": "our DFT code", "known_error": "In our tests on over 100 crystals, our DFT code's and VASP's mean charges of an element differed by 0.01 e in the median, and by about 0.3 e at most, in perchlorates, where our DFT code's match a calculation with all the electrons."}, "notes": ["A Bader charge is not an oxidation state: in a salt it's usually smaller, and in an alloy it also counts how the atoms share the space.", "Our own script averages the atoms' charges, and gives any maximum of the density on a bond between two like atoms of a non-metal or metalloid to those atoms.", "The values leave out spin–orbit coupling.", "The remaining notes are on the crystal's structure and ground state.", "The gap in r²SCAN+rVV10 is typically 20 to 30% too narrow, by our tests."], "structure": {"cell": {"a": 12.499, "b": 9.117, "c": 7.063}, "sites": [["Rb", "8g", 0.1553, 0.1664, 0.25], ["Hf", "4c", 0, 0.584, 0.25], ["Se", "4c", 0, 0.8533, 0.25], ["Se", "8e", 0.3566, 0, 0]], "relaxed_in": "r²SCAN+rVV10", "starting_structure": "a calculated one, made by putting other elements into a structure from the Materials Project or the Crystallography Open Database and relaxing it with the learned potential PET-OMat"}, "values": {"mean_charges_e": {"Rb": 0.82, "Hf": 2.02, "Se": -1.22}, "mean_basin_volumes_Å3": {"Rb": 29.9, "Hf": 14.8, "Se": 42.2}}, "ground_state": {"method": "r²SCAN+rVV10", "program": "our DFT code", "energy_above_hull_meV_per_atom": 0, "magnetic_order": "none"}, "run_times": {"this_property": ["Our DFT code, r²SCAN+rVV10 single point with Bader charges (12 atoms, 90 k-points): 65 s on 4 vCPUs (Intel Xeon)."]}}